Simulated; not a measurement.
{"material": "amorphous SiO₂/largely crystalline HfO₂ with an oxide layer of 50% B and 50% Ca, at 10.9×10¹⁴ cations/cm²", "family": "thinner and thicker dipole layers between amorphous silica and largely crystalline hafnia", "design": {"dopant": "B", "codopant": "Ca", "share": 50, "cations": 12}, "added_cations_1e14_per_cm2": {"B": 5.44, "Ca": 5.44}, "method": "Learned potentials made this structure. NEP89 quenched the two films, and PET-MAD relaxed them, and then, with every mass set to 25 u, melted the middle of the stack at 5000 K, held it at 3200 K for 4.5 ps, cooled it to 1400 K in 9 ps and then to 100 K, and relaxed it. r²SCAN at 500 eV (PAW, Γ point, dipole correction) then relaxed it for up to 12 steps, towards 0.12 eV/Å. Atoms tagged 0 stayed where the potentials put them, and those tagged 2 moved as one body. The undoped stacks' and crystalline oxides' values were calculated beforehand in the DFT code, with the same PAW files. A threshold shift is the vacuum step of a blank, which is the same stack with a layer of HfO₂, less this stack's. The blank's layer has as many cations as this one. What HSE06 adds to the blank is taken from a blank with eight. No cell was tested for whether bonds still join the silica to the hafnia.", "check_against_measurements": "At this dose the method failed its check. With La, Al and Y, mean shifts from the blank were 0.37 V off, where predicting no shift gives 0.29, though the three came out in the measured order. From the stack with no layer, which wasn't the check's zero, they were 0.20 V off. The measured values were interpolated or scaled from other doses, and the other elements and quantities are unchecked at this one. No measured shift was compared for B. No measured shift was compared for Ca.", "limits": "There is no silicon channel, gate metal or fixed charge, and the layer was put at the interface by hand. The potentials have no explicit long-range electrostatics. PET-MAD's energies favour large dipoles more than r²SCAN's do, so it probably exaggerates differences between layers. The slab's free faces can set its gap. The melt's height is fixed by an assumed volume for each oxide, which the added thickness mostly repeats.", "note": "This is one small glass. Its step scatters from glass to glass by 0.6 to 1.2 V, depending on the layer, so only the mean of many is a prediction. A state's shares are as the DFT code divides it among the atoms, and another division would give other shares.", "zero_of_the_shifts": "The blank only adds HfO₂ to HfO₂, which should shift nothing, yet its vacuum step lies 0.41 ± 0.05 V from that of the stack with no layer, for an unknown cause. So the zero of these shifts is unsure by about that much, and those from the blank were mostly more negative than the measured ones.", "threshold_shift_of_all_cells_V": {"mean": -0.853, "standard_error": 0.074, "cells": 128, "mean_from_the_stack_with_no_layer": -0.443}, "r2SCAN": {"vacuum_step_hafnia_less_silica_eV": -2.389, "slab_gap_eV": 2.845, "highest_filled_state_shares": {"Si": 0.05, "O": 0.94, "Hf": 0.0, "B": 0.0, "Ca": 0.01}, "lowest_empty_state_shares": {"Si": 0.0, "O": 0.4, "Hf": 0.6, "B": 0.0, "Ca": 0.0}, "threshold_shift_V": 0.96, "largest_force_left_eV_per_angstrom": 0.1, "dopants": {"B": {"effective_coordination_number": 2.78, "oxygen_bond_angstrom": 1.35, "share_of_its_oxygens_on_Si": 0.07, "share_of_its_oxygens_on_Hf": 0.73}, "Ca": {"effective_coordination_number": 4.93, "oxygen_bond_angstrom": 2.32, "share_of_its_oxygens_on_Si": 0.59, "share_of_its_oxygens_on_Hf": 0.37}}, "Si_O_Si_bridges": 41, "oxygens_on_one_Si": 14, "O_O_bonds": 0}, "structure_from_the_learned_potentials": {"cell_angstrom": [10.5, 10.5, 30.0], "elements": "Si Si O O O Si O Si Si O O Si O O Si O O O O O O Si O O Si Si Si Si O O O Si O O O O Si O Si O O O O O Si O O O Si O O Si O Si O O Si O O O Si O Si O O O O O Si O Si O O O O Hf O Hf O Hf O O Hf O Hf Hf O O Hf O O O Hf O Hf O Hf O O O Hf O Hf O Hf Hf O Hf O O O O O O O O O O O O Hf O O O O Hf Hf O O Hf O O O Hf Hf Hf O Hf O O Hf O O O O B B O O B O O O B O O Ca Ca B O Ca Ca B Ca O O O O O O Ca", "tags": "011011000100011110110110101111011001110111111100100100111010000011000100212111112222122221121212211111221112212111212121221212121222212221112211111111111111111111111111111", "positions_angstrom": [[5.265, 9.789, 6.409], [7.542, 5.719, 9.395], [0.261, 4.381, 19.167], [4.364, 3.748, 6.814], [8.546, 5.143, 10.535], [0.748, 4.753, 15.849], [2.082, 4.79, 7.464], [4.171, 7.804, 8.422], [0.012, 1.104, 7.136], [4.21, 9.691, 11.949], [4.382, 6.175, 8.142], [0.307, 8.926, 6.144], [2.952, 1.602, 7.619], [9.848, 0.606, 12.857], [9.844, 7.744, 11.415], [7.753, 2.315, 10.01], [8.449, 7.448, 12.227], [5.263, 8.869, 7.786], [0.132, 3.818, 11.556], [0.254, 8.66, 12.389], [6.665, 4.502, 8.935], [4.232, 8.069, 11.667], [1.815, 2.936, 9.341], [0.81, 10.486, 6.248], [0.469, 10.101, 13.208], [8.231, 9.89, 6.381], [0.49, 7.434, 17.186], [7.013, 6.758, 11.919], [3.876, 4.434, 12.886], [2.003, 0.114, 12.736], [0.596, 0.721, 8.634], [6.979, 4.274, 14.005], [9.713, 4.307, 16.36], [3.448, 6.298, 5.773], [4.139, 8.991, 5.483], [5.688, 7.598, 12.403], [3.235, 0.466, 11.723], [6.988, 5.348, 12.754], [2.056, 1.378, 8.952], [3.542, 5.75, 16.672], [9.415, 8.311, 9.953], [0.788, 9.955, 14.84], [6.691, 6.738, 10.327], [5.937, 3.086, 13.629], [10.126, 4.875, 10.509], [3.942, 1.769, 12.373], [1.498, 8.148, 5.353], [10.365, 4.466, 8.941], [9.04, 2.937, 15.675], [6.758, 9.815, 5.723], [2.825, 8.132, 7.564], [6.416, 3.068, 9.725], [8.307, 6.558, 8.234], [2.994, 7.885, 5.956], [4.098, 7.958, 10.033], [2.778, 0.612, 10.18], [4.783, 3.195, 12.45], [8.932, 0.849, 6.773], [1.154, 4.366, 14.414], [9.318, 9.075, 5.455], [3.603, 5.219, 7.034], [0.397, 2.699, 7.025], [4.455, 2.186, 7.42], [5.073, 0.924, 6.583], [5.548, 3.44, 11.065], [0.222, 6.364, 11.064], [5.297, 2.321, 8.819], [10.45, 8.149, 7.563], [1.056, 3.74, 8.134], [3.185, 7.211, 12.508], [9.045, 8.014, 8.392], [8.076, 9.159, 7.814], [2.004, 5.687, 24.587], [7.227, 7.752, 18.933], [9.0, 5.687, 24.584], [8.82, 8.985, 18.923], [5.43, 7.065, 16.7], [3.774, 5.841, 20.501], [2.232, 7.113, 20.703], [7.288, 0.964, 20.657], [8.993, 2.877, 24.643], [1.999, 0.436, 24.593], [0.251, 1.728, 24.221], [0.255, 0.475, 22.637], [0.44, 0.35, 16.758], [9.006, 9.566, 23.124], [9.005, 0.438, 24.595], [0.25, 3.201, 22.835], [3.752, 6.976, 24.219], [2.603, 0.852, 16.702], [5.458, 7.03, 20.592], [5.501, 8.126, 24.646], [7.517, 6.17, 20.408], [5.497, 0.436, 24.58], [2.059, 8.56, 19.281], [7.26, 0.469, 22.637], [2.003, 4.314, 23.116], [8.998, 4.802, 21.035], [9.074, 1.867, 20.54], [4.586, 8.584, 15.13], [6.902, 0.671, 16.955], [5.485, 9.867, 20.97], [8.997, 4.312, 23.118], [7.238, 5.723, 22.637], [0.278, 5.853, 20.483], [3.638, 0.69, 20.537], [6.785, 2.715, 19.569], [5.495, 4.316, 23.12], [2.004, 2.879, 24.644], [8.858, 9.889, 20.876], [2.002, 8.129, 24.645], [0.543, 1.646, 18.567], [1.916, 1.851, 20.805], [5.261, 1.932, 20.997], [7.256, 8.447, 22.834], [7.469, 5.177, 18.785], [5.497, 5.684, 24.598], [8.986, 10.383, 17.322], [3.74, 0.467, 22.632], [9.303, 7.247, 20.225], [5.502, 9.558, 23.116], [5.494, 2.877, 24.644], [2.103, 4.525, 20.968], [3.753, 8.443, 22.826], [7.04, 10.384, 18.958], [3.747, 1.727, 24.213], [1.808, 3.161, 19.27], [3.749, 3.191, 22.819], [5.414, 4.333, 20.839], [7.251, 6.976, 24.221], [0.255, 8.447, 22.824], [0.256, 5.724, 22.632], [7.244, 3.197, 22.825], [0.191, 0.678, 20.494], [0.255, 6.98, 24.215], [2.003, 9.565, 23.118], [3.756, 5.72, 22.635], [5.513, 8.701, 19.317], [3.72, 9.738, 19.055], [3.446, 1.854, 18.724], [7.247, 1.73, 24.215], [9.007, 8.126, 24.647], [3.322, 4.63, 18.743], [6.578, 5.172, 15.249], [7.871, 2.464, 16.721], [2.901, 4.84, 17.464], [5.29, 8.434, 16.227], [2.033, 9.826, 20.973], [3.942, 7.226, 18.552], [4.296, 6.676, 17.349], [5.867, 9.283, 17.107], [7.047, 0.202, 15.002], [7.056, 0.716, 12.537], [7.084, 0.446, 13.735], [1.84, 4.109, 17.014], [4.977, 1.293, 16.991], [1.812, 5.16, 12.493], [3.115, 10.194, 14.775], [3.68, 1.304, 17.441], [9.408, 7.718, 17.311], [7.664, 6.199, 16.9], [8.809, 3.404, 18.847], [5.774, 3.07, 20.391], [4.572, 6.271, 14.148], [8.398, 3.414, 14.232], [0.296, 9.603, 19.17], [10.212, 1.846, 15.681], [1.442, 8.772, 17.127], [0.779, 6.372, 16.024], [0.998, 6.846, 18.627], [8.871, 2.221, 11.875]]}, "structure_after_r2SCAN": {"cell_angstrom": [10.5, 10.5, 30.0], "elements": "Si Si O O O Si O Si Si O O Si O O Si O O O O O O Si O O Si Si Si Si O O O Si O O O O Si O Si O O O O O Si O O O Si O O Si O Si O O Si O O O Si O Si O O O O O Si O Si O O O O Hf O Hf O Hf O O Hf O Hf Hf O O Hf O O O Hf O Hf O Hf O O O Hf O Hf O Hf Hf O Hf O O O O O O O O O O O O Hf O O O O Hf Hf O O Hf O O O Hf Hf Hf O Hf O O Hf O O O O B B O O B O O O B O O Ca Ca B O Ca Ca B Ca O O O O O O Ca", "tags": "011011000100011110110110101111011001110111111100100100111010000011000100212111112222122221121212211111221112212111212121221212121222212221112211111111111111111111111111111", "positions_angstrom": [[5.265, 9.789, 6.409], [7.528, 5.728, 9.381], [0.123, 4.465, 19.006], [4.364, 3.748, 6.814], [8.516, 5.162, 10.538], [0.637, 4.807, 15.713], [2.082, 4.79, 7.464], [4.171, 7.804, 8.422], [0.012, 1.104, 7.136], [4.006, 9.654, 12.036], [4.382, 6.175, 8.142], [0.307, 8.926, 6.144], [2.952, 1.602, 7.619], [9.61, 0.487, 12.906], [9.814, 7.721, 11.409], [7.696, 2.356, 10.064], [8.408, 7.448, 12.224], [5.263, 8.869, 7.786], [0.088, 3.775, 11.524], [0.235, 8.645, 12.367], [6.665, 4.502, 8.935], [4.162, 8.061, 11.655], [1.812, 2.934, 9.349], [0.81, 10.486, 6.248], [0.356, 10.102, 13.158], [8.231, 9.89, 6.381], [0.386, 7.499, 17.019], [6.957, 6.802, 11.874], [3.827, 4.366, 12.972], [1.798, 0.27, 12.606], [0.596, 0.721, 8.634], [6.923, 4.283, 13.904], [9.613, 4.36, 16.245], [3.448, 6.298, 5.773], [4.139, 8.991, 5.483], [5.649, 7.663, 12.362], [3.133, 0.472, 11.698], [6.865, 5.38, 12.68], [2.056, 1.378, 8.952], [3.433, 5.822, 16.488], [9.398, 8.303, 9.957], [0.762, 10.0, 14.762], [6.665, 6.768, 10.283], [5.946, 3.036, 13.544], [10.087, 4.854, 10.5], [3.887, 1.723, 12.414], [1.498, 8.148, 5.353], [10.365, 4.466, 8.941], [8.975, 2.992, 15.529], [6.758, 9.815, 5.723], [2.825, 8.132, 7.564], [6.364, 3.095, 9.741], [8.307, 6.558, 8.234], [2.994, 7.885, 5.956], [4.075, 8.0, 10.025], [2.816, 0.599, 10.135], [4.725, 3.162, 12.441], [8.932, 0.849, 6.773], [1.027, 4.363, 14.295], [9.318, 9.075, 5.455], [3.603, 5.219, 7.034], [0.397, 2.699, 7.025], [4.455, 2.186, 7.42], [5.073, 0.924, 6.583], [5.401, 3.472, 11.024], [0.182, 6.336, 11.078], [5.297, 2.321, 8.819], [10.45, 8.149, 7.563], [1.056, 3.74, 8.134], [3.157, 7.109, 12.438], [9.045, 8.014, 8.392], [8.076, 9.159, 7.814], [1.86, 5.816, 24.397], [7.101, 7.853, 18.741], [8.855, 5.816, 24.394], [8.693, 9.087, 18.744], [5.307, 7.15, 16.445], [3.642, 5.963, 20.31], [2.122, 7.237, 20.522], [7.14, 1.073, 20.462], [8.848, 3.006, 24.453], [1.854, 0.565, 24.403], [0.106, 1.857, 24.031], [0.11, 0.604, 22.447], [0.351, 0.406, 16.616], [8.862, 9.694, 22.934], [8.86, 0.567, 24.405], [0.105, 3.33, 22.645], [3.607, 7.105, 24.029], [2.482, 0.942, 16.576], [5.322, 7.153, 20.407], [5.357, 8.255, 24.456], [7.376, 6.274, 20.208], [5.353, 0.565, 24.39], [1.933, 8.668, 19.096], [7.115, 0.598, 22.447], [1.858, 4.443, 22.926], [8.854, 4.918, 20.851], [8.931, 1.97, 20.353], [4.435, 8.728, 14.961], [6.8, 0.73, 16.743], [5.361, 9.989, 20.787], [8.852, 4.441, 22.927], [7.093, 5.852, 22.447], [0.137, 5.955, 20.293], [3.503, 0.804, 20.356], [6.643, 2.821, 19.378], [5.35, 4.445, 22.93], [1.86, 3.007, 24.454], [8.719, 10.0, 20.689], [1.857, 8.258, 24.455], [0.419, 1.758, 18.414], [1.786, 1.971, 20.642], [5.112, 2.061, 20.819], [7.112, 8.576, 22.644], [7.357, 5.287, 18.592], [5.352, 5.813, 24.408], [8.859, 10.466, 17.159], [3.595, 0.596, 22.442], [9.17, 7.352, 20.043], [5.358, 9.687, 22.926], [5.35, 3.006, 24.454], [1.968, 4.647, 20.784], [3.608, 8.572, 22.636], [6.898, 10.481, 18.773], [3.602, 1.856, 24.023], [1.685, 3.274, 19.098], [3.604, 3.32, 22.628], [5.299, 4.458, 20.652], [7.106, 7.105, 24.031], [0.11, 8.576, 22.634], [0.112, 5.853, 22.442], [7.1, 3.326, 22.635], [0.06, 0.803, 20.299], [0.11, 7.109, 24.025], [1.859, 9.693, 22.928], [3.611, 5.849, 22.445], [5.391, 8.816, 19.122], [3.59, 9.844, 18.885], [3.346, 1.965, 18.557], [7.103, 1.859, 24.025], [8.862, 8.255, 24.457], [3.23, 4.731, 18.578], [6.51, 5.141, 15.169], [7.776, 2.511, 16.53], [2.804, 4.924, 17.301], [5.151, 8.545, 16.037], [1.888, 9.946, 20.786], [3.85, 7.338, 18.324], [4.19, 6.769, 17.133], [5.732, 9.362, 16.943], [6.974, 0.191, 14.825], [6.891, 0.633, 12.346], [6.987, 0.396, 13.548], [1.735, 4.189, 16.879], [4.857, 1.376, 16.798], [1.806, 5.107, 12.412], [3.101, 10.447, 14.608], [3.575, 1.402, 17.28], [9.313, 7.811, 17.144], [7.559, 6.325, 16.718], [8.674, 3.499, 18.643], [5.637, 3.19, 20.202], [4.536, 6.268, 14.085], [8.376, 3.478, 14.078], [0.172, 9.72, 18.976], [10.147, 1.908, 15.546], [1.351, 8.822, 16.992], [0.674, 6.429, 15.863], [0.882, 6.912, 18.466], [8.861, 2.178, 11.836]]}, "run_times": ["melt and quench of 2 cells with the learned potential PET-MAD, 64 runs (171 atoms): 2,069 to 6,524 s each on 4 vCPUs (AMD EPYC, Intel Xeon).", "r²SCAN relaxation, 128 runs (171 atoms): 123 to 849 s each on 16 vCPUs (AMD EPYC, Intel Xeon).", "HSE06 single point, 4 runs (171 atoms): 473 to 707 s each on 16 vCPUs (AMD EPYC)."]}